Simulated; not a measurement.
{"formula": "InAsO4·H2O", "space_group": "P-1", "property": "lattice thermal conductivity", "of": {"temperature_K": 300}, "method": {"name": "the phonons' Boltzmann equation with three-phonon, four-phonon and isotope scattering, and wave-like tunnelling between branches, on forces from r²SCAN", "program": "The DFT code, and phono3py 4.13, with our own scripts for the force constants, the four-phonon rates and the isotopes' scattering", "known_error": "In our test of r²SCAN near 300 K on 44 crystals that are bonded in three dimensions, it lay typically 13% above single crystals' measured values and 50% above polycrystals', and one in ten was off by a factor of 2. None of those was a metal or a magnet, or held hydrogen. Our first tests had four-phonon rates from the quartic constants alone. With this record's method, on r²SCAN's or r²SCAN+rVV10's forces from the DFT code, 68 crystals' conductivities near 300 K lay a median of 12% above their measured values, and missed them by a factor of 1.3 on average. Most of those have no molecular ion."}, "notes": ["The conductivity is a mean over directions, for the perfect lattice as it is at 0 K, whether or not that survives to this temperature.", "The force constants were fitted to the forces in 142 randomly displaced supercells, with Born charges found by perturbation theory with r²SCAN.", "The strongest bonds set the cubic forces' share, which says little of a loosely held atom.", "The carriers' medians are weighted by the heat that each mode carries, and that of the free path needn't be the product of the other two. These medians follow whichever modes still carry the heat, so more scattering can raise them.", "Branches are counted from the lowest at each wavevector.", "The phonons' mesh has 441 wavevectors, and a listed mode's share of the heat is that of all its equivalent wavevectors together. The modes nearest Γ also stand for the longer waves that the mesh misses, so their shares, and those of the lowest frequencies, depend on the mesh.", "Tunnelling between branches is in the conductivity, and is left out of the shares of the heat and of the medians.", "Hydrogen's zero-point motion is large, and its effect on the force constants is left out. In our test, r²SCAN gave LiH 1.5 times its measured conductivity, and NaH 3 times a pressed pellet's.", "Wavevectors q are in the reciprocal axes of the conventional cell.", "The remaining notes are on the crystal's structure and ground state.", "The gap in r²SCAN is typically 20 to 30% too narrow, by our tests."], "caution": "Some of these results are doubtful; see the notes after them.", "values": {"conductivity_W_per_m_K": 5.2, "conductivity_by_axis_W_per_m_K": {"a": 4.7, "b": 5.7, "c": 5.2}, "principal_conductivities_W_per_m_K": [4.6, 4.8, 6.3], "isotopically_pure_conductivity_W_per_m_K": 5.2, "conductivity_in_100_nm_grains_W_per_m_K": 3.7, "conductivity_by_axis_within_one_100_nm_grain_W_per_m_K": {"a": 3.2, "b": 4.0, "c": 3.8}, "frequency_below_which_heat_is_carried_in_100_nm_grains_cm-1": {"50%": 67, "90%": 158}, "percent_of_heat_by_the_lowest_three_branches_in_100_nm_grains": 72, "lattice_thermal_diffusivity_mm2_per_s": 2.2, "isochoric_heat_capacity_MJ_per_m3_K": 2.39, "heat_carriers": {"median_free_path_nm": 31, "median_speed_km_per_s": 2.6, "median_lifetime_ps": 11, "percent_of_heat_capacity_that_carries_half_the_heat": 1.2}, "frequency_below_which_heat_is_carried_cm-1": {"50%": 56, "90%": 126}, "percent_of_heat_by_frequency_cm-1": {"0 to 20": 5, "20 to 40": 24, "40 to 60": 26, "60 to 80": 18, "80 to 100": 13, "100 to 120": 4, "120 to 140": 2, "140 to 160": 2, "160 to 180": 1, "180 to 200": 1, "over 200": 5}, "percent_of_heat_by_branch": {"1": 33, "2": 29, "3": 18, "4": 5, "5": 4, "6": 1, "7 to 54": 10}, "modes_that_carry_the_most_heat": [{"branch": 1, "at": "q = (1/9, 0, 0)", "equivalent_wavevectors": 2, "frequency_cm-1": 16, "speed_km_per_s": 2.4, "lifetime_ps": 110, "percent_of_heat": 2.1}, {"branch": 2, "at": "q = (1/9, 0, 0)", "equivalent_wavevectors": 2, "frequency_cm-1": 24, "speed_km_per_s": 3.3, "lifetime_ps": 52, "percent_of_heat": 1.8}, {"branch": 1, "at": "q = (0, 0, 1/7)", "equivalent_wavevectors": 2, "frequency_cm-1": 14, "speed_km_per_s": 2.2, "lifetime_ps": 110, "percent_of_heat": 1.7}, {"branch": 2, "at": "q = (1/9, −1/7, 0)", "equivalent_wavevectors": 2, "frequency_cm-1": 29, "speed_km_per_s": 3.1, "lifetime_ps": 47, "percent_of_heat": 1.7}, {"branch": 3, "at": "q = (1/9, 0, 0)", "equivalent_wavevectors": 2, "frequency_cm-1": 31, "speed_km_per_s": 4.5, "lifetime_ps": 27, "percent_of_heat": 1.6}, {"branch": 2, "at": "q = (0, 0, 1/7)", "equivalent_wavevectors": 2, "frequency_cm-1": 16, "speed_km_per_s": 2.2, "lifetime_ps": 90, "percent_of_heat": 1.4}, {"branch": 2, "at": "q = (0, 1/7, 0)", "equivalent_wavevectors": 2, "frequency_cm-1": 28, "speed_km_per_s": 3.1, "lifetime_ps": 38, "percent_of_heat": 1.4}, {"branch": 1, "at": "q = (1/9, −1/7, 0)", "equivalent_wavevectors": 2, "frequency_cm-1": 22, "speed_km_per_s": 2.3, "lifetime_ps": 66, "percent_of_heat": 1.3}], "heat_capacity_weighted_anharmonic_linewidth_percent_of_frequency": 3.5, "cubic_forces_at_classical_thermal_displacements_percent_of_harmonic": 18, "four_phonon_percent_of_heat_carrying_phonons_scattering": 8, "tunnelling_percent_of_conductivity": 6}, "structure": {"cell": {"a": 5.522, "b": 5.707, "c": 6.715, "alpha": 98.67, "beta": 94.57, "gamma": 107.32}, "sites": [["In", "2i", 0.1328, 0.2271, 0.219], ["H", "2i", 0.3927, 0.8622, 0.2608], ["H", "2i", 0.428, 0.8834, 0.7905], ["As", "2i", 0.2367, 0.3795, 0.7432], ["O", "2i", 0.0557, 0.262, 0.5194], ["O", "2i", 0.1453, 0.1522, 0.889], ["O", "2i", 0.1831, 0.6417, 0.8548], ["O", "2i", 0.4177, 0.0416, 0.2703], ["O", "2i", 0.4459, 0.5661, 0.2607]], "relaxed_in": "r²SCAN", "starting_structure": "a measured one from the Crystallography Open Database"}, "ground_state": {"method": "r²SCAN", "program": "dft", "energy_above_hull_meV_per_atom": 0, "magnetic_order": "none"}, "notes_on_the_results": {"notes": ["The isotopes' scattering is by Tamura's formula, with each atom's density of modes from our own sum over 18,518 wavevectors, in place of phono3py's widths.", "The four-phonon rates are our own sum of the golden rule. Beside the quartic constants, their amplitude has the cubic ones in second order, which cancel much of the quartic term where stiff bonds swing.", "Resonances, which the three-phonon rates already count, are subtracted from the four-phonon ones, and a rate that then falls below zero is set to zero.", "The direction of the lowest principal value lies 15° from a.", "The conductivity would be 9% higher without four-phonon scattering, and unchanged in the relaxation-time approximation.", "Our own correction for the longest sound waves, which phono3py's mesh samples poorly, gives 13% of the conductivity.", "The grains' walls are taken to scatter every phonon. The conductivity in grains includes 0.31 W/(m K) of tunnelling, which was calculated again with the walls' scattering added to the modes' widths. The values by axis within one grain include tunnelling.", "Tunnelling isn't calculated again for the mean values without four-phonon scattering and with one isotope of each element, but is held at 0.31 W/(m K).", "By the fitted force constants, the lowest optical mode at Γ is 69 cm⁻¹, with 63% of its kinetic energy on In, 19% on As and 17% on O; and the lowest mode of the waves that double the cell, at q = (0, 0, 1/2), is 40 cm⁻¹, with 52% of its kinetic energy on In, 25% on O and 22% on As. Under 40 cm⁻¹ the fit can be off by tens of cm⁻¹, and can hide a weak instability. A mode can be low because its atoms are heavy, so these shares needn't show which atom is held most loosely.", "A separate calculation of its harmonic spectrum, by frozen waves, found no imaginary mode at its own wavevectors."]}, "run_times": {"this_property": ["Drawing of randomly displaced supercells: 4 s on 4 vCPUs (AMD EPYC).", "r²SCAN single point, 106 runs: from 5 s (90 atoms, 4 k-points) to 15 s (90 atoms, 2×2×2 k-mesh) on 16 vCPUs (AMD EPYC), summing to 17 min.", "r²SCAN single point, 40 runs: from 10 s (54 atoms, 6 k-points) to 17 s (54 atoms, 2×2×2 k-mesh) on 4 vCPUs (AMD EPYC), summing to 9.6 min.", "r²SCAN DFPT permittivity and Born charges with their ground state (18 atoms, 48 k-points, further k-points of its own for the field's response): 24 s on 16 vCPUs (AMD EPYC).", "phono3py and our own script, phonon Boltzmann transport with three-phonon scattering and randomly sampled four-phonon processes, after a fit of force constants to given forces (18 atoms, 441 three-phonon q-points): 32 min on 16 vCPUs (AMD EPYC).", "Together these used 14 vCPU-hours."]}}